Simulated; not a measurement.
{"formula": "SrLaCuS3", "space_group": "Pnma", "property": "lattice thermal conductivity", "of": {"temperature_K": 600}, "method": {"name": "the phonons' Boltzmann equation with three-phonon, four-phonon and isotope scattering, and wave-like tunnelling between branches, on forces from r²SCAN", "program": "The DFT code, phono3py 4.13 and FourPhonon 1.3, with our own scripts for the force constants", "known_error": "In our test of r²SCAN near 300 K on 7 crystals with such strongly damped phonons, it was typically a factor of 1.4 from the measured value, and mostly too low."}, "notes": ["The crystal is taken as perfectly ordered, and any mixing of its elements on one kind of site, as in a solid solution, would usually lower the conductivity, and greatly if their masses differ widely.", "The conductivity is a mean over directions, for the perfect lattice as it is at 0 K, whether or not that survives to this temperature.", "The force constants were fitted to the forces in 58 randomly displaced supercells, with Born charges found by perturbation theory with r²SCAN.", "The strongest bonds set the cubic forces' share, which says little of a loosely held atom.", "The carriers' medians are weighted by the heat that each mode carries, and that of the free path needn't be the product of the other two. These medians follow whichever modes still carry the heat, so more scattering can raise them.", "Branches are counted from the lowest at each wavevector.", "The phonons' mesh has 275 wavevectors, and a listed mode's share of the heat is that of all its equivalent wavevectors together. The modes nearest Γ also stand for the longer waves that the mesh misses, so their shares, and those of the lowest frequencies, depend on the mesh.", "Tunnelling between branches is in the conductivity, and is left out of the shares of the heat and of the medians.", "An element's sites are numbered in the order in which the structure lists them.", "Wavevectors q are in the reciprocal axes of the conventional cell.", "The remaining notes are on the crystal's structure and ground state.", "r²SCAN puts Cu's and Ag's filled d levels too high, so such a compound's gap is typically 0.6 to 1.1 eV too narrow, and can close."], "caution": "Some of these results are doubtful; see the notes after them.", "structure": {"cell": {"a": 11.231, "b": 4.118, "c": 11.628}, "sites": [["Sr", "4c", 0.1804, 0.25, 0.0088], ["La", "4c", 0.0114, 0.25, 0.6826], ["Cu", "4c", 0.2549, 0.25, 0.2893], ["S", "4c", 0.1173, 0.25, 0.4415], ["S", "4c", 0.2768, 0.25, 0.6967], ["S", "4c", 0.4476, 0.25, 0.3592]], "relaxed_in": "r²SCAN", "starting_structure": "a calculated one from the Materials Project"}, "values": {"conductivity_W_per_m_K": 1.2, "conductivity_by_axis_W_per_m_K": {"a": 1.2, "b": 1.4, "c": 1.1}, "isotopically_pure_conductivity_W_per_m_K": 1.2, "conductivity_in_100_nm_grains_W_per_m_K": 1.1, "conductivity_by_axis_within_one_100_nm_grain_W_per_m_K": {"a": 1.0, "b": 1.2, "c": 0.95}, "frequency_below_which_heat_is_carried_in_100_nm_grains_cm-1": {"50%": 52, "90%": 105}, "percent_of_heat_by_the_lowest_three_branches_in_100_nm_grains": 60, "lattice_thermal_diffusivity_mm2_per_s": 0.68, "isochoric_heat_capacity_MJ_per_m3_K": 1.82, "heat_carriers": {"median_free_path_nm": 13, "median_speed_km_per_s": 2.5, "median_lifetime_ps": 4.4, "percent_of_heat_capacity_that_carries_half_the_heat": 0.75}, "frequency_below_which_heat_is_carried_cm-1": {"50%": 46, "90%": 95}, "percent_of_heat_by_frequency_cm-1": {"0 to 40": 36, "40 to 60": 31, "60 to 80": 18, "80 to 100": 6, "100 to 120": 3, "120 to 140": 3, "over 140": 3}, "percent_of_heat_by_branch": {"1": 21, "2": 19, "3": 25, "4": 4, "5": 6, "6": 3, "7 to 72": 22}, "modes_that_carry_the_most_heat": [{"branch": 3, "at": "q = (0, 0, 1/5)", "equivalent_wavevectors": 2, "frequency_cm-1": 27, "speed_km_per_s": 4.6, "lifetime_ps": 19, "percent_of_heat": 3.7}, {"branch": 3, "at": "q = (1/5, 0, 0)", "equivalent_wavevectors": 2, "frequency_cm-1": 30, "speed_km_per_s": 4.9, "lifetime_ps": 14, "percent_of_heat": 3.3}, {"branch": 3, "at": "q = (1/5, 1/11, 0)", "equivalent_wavevectors": 4, "frequency_cm-1": 45, "speed_km_per_s": 4.5, "lifetime_ps": 7.8, "percent_of_heat": 3.1}, {"branch": 3, "at": "q = (1/5, 0, 1/5)", "equivalent_wavevectors": 4, "frequency_cm-1": 42, "speed_km_per_s": 4.8, "lifetime_ps": 7.8, "percent_of_heat": 3.1}, {"branch": 3, "at": "q = (1/5, 1/11, 1/5)", "equivalent_wavevectors": 8, "frequency_cm-1": 53, "speed_km_per_s": 4.3, "lifetime_ps": 4.4, "percent_of_heat": 2.8}, {"branch": 3, "at": "q = (0, 1/11, 0)", "equivalent_wavevectors": 2, "frequency_cm-1": 37, "speed_km_per_s": 4.9, "lifetime_ps": 8.9, "percent_of_heat": 2.8}, {"branch": 3, "at": "q = (0, 1/11, 1/5)", "equivalent_wavevectors": 4, "frequency_cm-1": 46, "speed_km_per_s": 4.7, "lifetime_ps": 4.8, "percent_of_heat": 2.1}, {"branch": 1, "at": "q = (1/5, 1/11, 1/5)", "equivalent_wavevectors": 8, "frequency_cm-1": 28, "speed_km_per_s": 2.5, "lifetime_ps": 9.1, "percent_of_heat": 2.0}], "heat_capacity_weighted_anharmonic_linewidth_percent_of_frequency": 6.5, "cubic_forces_at_classical_thermal_displacements_percent_of_harmonic": 28, "four_phonon_percent_of_heat_carrying_phonons_scattering": 11, "tunnelling_percent_of_conductivity": 23}, "ground_state": {"method": "r²SCAN", "program": "dft", "energy_above_hull_meV_per_atom": 0, "magnetic_order": "none"}, "notes_on_the_results": {"notes": ["The conductivity would be 10% higher without four-phonon scattering, and unchanged in the relaxation-time approximation.", "Our own correction for the longest sound waves, which phono3py's mesh samples poorly, gives 12% of the conductivity.", "The grains' walls are taken to scatter every phonon. The conductivity in grains includes 0.28 W/(m K) of tunnelling, which was calculated again with the walls' scattering added to the modes' widths. The values by axis within one grain include tunnelling.", "Tunnelling isn't calculated again for the mean values without four-phonon scattering and with one isotope of each element, but is held at 0.28 W/(m K).", "By the fitted force constants, the lowest optical mode at Γ is 60 cm⁻¹, moving the atoms mostly along b, with 77% of its kinetic energy on La and 19% on S (12% on S1); and the lowest mode of the waves that double the cell, at q = (1/2, 0, 0), is 37 cm⁻¹, moving the atoms mostly along b, with 40% of its kinetic energy on La, 22% on S, 20% on Sr and 17% on Cu. Under 40 cm⁻¹ the fit can be off by tens of cm⁻¹, and can hide a weak instability. A mode can be low because its atoms are heavy, so these shares needn't show which atom is held most loosely.", "At 600 K its phonons are strongly damped. Heat then also shifts their frequencies, which is left out, and can change the value by a third or more.", "A separate calculation of its harmonic spectrum, by frozen waves, found no imaginary mode at its own wavevectors.", "The remaining notes are on the crystal's structure and ground state.", "Learned potentials relaxed some other structures of this formula and put them higher, and DFT didn't calculate them, so one may still be lower."]}, "run_times": {"this_property": ["Drawing of randomly displaced supercells: 1 s on 4 vCPUs (Intel Xeon).", "r²SCAN single point, 62 runs: from 19 s (72 atoms, 2×2×2 k-mesh) to 78 s (120 atoms, 2×2×2 k-mesh) on 16 vCPUs (AMD EPYC), summing to 36 min.", "r²SCAN DFPT permittivity and Born charges with their ground state (24 atoms, 40 k-points, further k-points of its own for the field's response): 1.9 min on 16 vCPUs (AMD EPYC).", "phono3py and FourPhonon, phonon Boltzmann transport with three-phonon scattering and randomly sampled four-phonon processes, after a fit of force constants to given forces (24 atoms, 275 three-phonon q-points): 3.6 min on 16 vCPUs (AMD EPYC).", "Together these used 11 vCPU-hours."]}}